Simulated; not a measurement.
{"formula": "IrSi3As2", "space_group": "P1", "property": "phonon spectrum", "method": {"name": "harmonic phonons by finite displacements in r²SCAN", "program": "The DFT code for the forces and phonopy 4.13 for the interpolation, with our own scripts for the force constants and sums", "known_error": "In our tests of r²SCAN on insulators without moments, the highest optical frequency at Γ, without any longitudinal shift, was typically 1.3% from the measured one (91 crystals) and the entropy at 298 K 1.2% (62), with nine in ten within about 6 and 4%, but one soft polar mode was 30% too low."}, "notes": ["The force constants are from frozen waves at 8 distinct wavevectors, on a superlattice that is at least 10 Å across.", "The LO–TO splitting is from Born charges and ε∞ found by perturbation theory with r²SCAN.", "The sums over the modes are given whether or not the crystal survives to each temperature, and leave out anharmonicity and thermal expansion.", "An instability between the calculated wavevectors could be missed, as could a weak one to a uniform strain.", "The Debye temperature is that of a Debye spectrum with the same mean frequency, and can lie far from the usual one, which rests on the sound waves.", "The dispersion's lines are in the reciprocal axes of the conventional cell, and run from Γ up to the wave that doubles the primitive cell. A point with * is interpolated, which is least sure for the lowest branches, and can make a real mode imaginary. At ζ = 0 the longitudinal modes have their shift for that direction.", "Wavevectors q are in the reciprocal axes of the conventional cell.", "The values leave out spin–orbit coupling."], "values": {"has_imaginary_modes": false, "highest_frequency_cm-1": 519, "optical_frequencies_at_gamma_cm-1": [109, 123, 128, 134, 147, 151, 157, 162, 168, 178, 182, 192, 193, 208, 215, 249, 265, 297, 313, 327, 338, 346, 350, 364, 378, 392, 395, 402, 414, 416, 442, 499, 518], "frequencies_at_zone_boundary_cm-1": {"q = (0, 0, 1/2)": [63, 68, 72, 91, 98, 108, 138, 143, 151, 154, 159, 171, 182, 188, 192, 193, 209, 215, 250, 269, 297, 317, 323, 337, 347, 353, 364, 378, 390, 397, 405, 414, 417, 446, 498, 519], "q = (1/2, 0, 0)": [83, 95, 99, 102, 116, 124, 130, 133, 144, 150, 152, 162, 173, 186, 191, 198, 203, 212, 249, 267, 307, 316, 326, 344, 353, 358, 367, 377, 392, 401, 405, 413, 433, 438, 505, 506], "q = (1/2, 0, 1/2)": [84, 90, 100, 106, 119, 125, 125, 133, 139, 144, 160, 166, 173, 179, 193, 203, 205, 209, 249, 268, 309, 320, 327, 343, 353, 357, 366, 376, 392, 399, 406, 414, 432, 438, 505, 507], "q = (1/2, 1/2, 0)": [85, 93, 100, 103, 120, 123, 133, 136, 143, 148, 158, 162, 174, 181, 188, 201, 213, 217, 251, 266, 313, 316, 325, 341, 352, 361, 366, 380, 387, 394, 411, 426, 439, 440, 494, 504], "q = (1/2, 1/2, 1/2)": [87, 91, 100, 112, 115, 121, 128, 132, 135, 146, 163, 166, 175, 184, 192, 199, 213, 216, 252, 267, 315, 316, 327, 341, 349, 362, 368, 376, 390, 393, 404, 424, 441, 450, 496, 505], "q = (0, 1/2, 0)": [89, 92, 98, 114, 121, 127, 137, 140, 147, 147, 155, 161, 174, 179, 186, 193, 211, 216, 256, 266, 307, 315, 322, 338, 342, 363, 369, 376, 385, 397, 404, 415, 423, 449, 494, 519], "q = (0, 1/2, 1/2)": [91, 99, 105, 111, 115, 123, 135, 141, 148, 151, 153, 164, 167, 181, 187, 191, 209, 222, 252, 267, 306, 314, 322, 333, 346, 357, 371, 380, 388, 392, 402, 420, 423, 445, 494, 519]}, "dispersion_cm-1": {"(ζ, 0, 0)": {"ζ = 0": [0, 0, 0, 109, 123, 128, 136, 147, 151, 157, 162, 168, 178, 182, 193, 194, 208, 216, 250, 265, 298, 315, 327, 338, 346, 350, 365, 379, 392, 396, 404, 414, 420, 443, 500, 518], "ζ = 1/4*": [56, 61, 91, 100, 113, 121, 132, 135, 145, 154, 160, 171, 177, 181, 192, 195, 209, 213, 250, 266, 302, 316, 327, 341, 350, 355, 366, 377, 393, 399, 404, 413, 427, 441, 501, 514], "ζ = 1/2": [83, 95, 99, 102, 116, 124, 130, 133, 144, 150, 152, 162, 173, 186, 191, 198, 203, 212, 249, 267, 307, 316, 326, 344, 353, 358, 367, 377, 392, 401, 405, 413, 433, 438, 505, 506]}, "(0, ζ, 0)": {"ζ = 0": [0, 0, 0, 109, 123, 129, 134, 148, 151, 157, 162, 168, 179, 182, 193, 193, 208, 217, 250, 266, 297, 314, 328, 339, 346, 350, 364, 378, 392, 396, 402, 414, 416, 448, 500, 518], "ζ = 1/4*": [50, 57, 89, 109, 121, 130, 134, 141, 150, 152, 158, 166, 175, 181, 189, 195, 211, 214, 251, 267, 303, 313, 325, 338, 344, 359, 365, 376, 389, 399, 401, 415, 420, 448, 497, 518], "ζ = 1/2": [89, 92, 98, 114, 121, 127, 137, 140, 147, 147, 155, 161, 174, 179, 186, 193, 211, 216, 256, 266, 307, 315, 322, 338, 342, 363, 369, 376, 385, 397, 404, 415, 423, 449, 494, 519]}, "(0, 0, ζ)": {"ζ = 0": [0, 0, 0, 109, 123, 128, 134, 148, 152, 159, 163, 168, 178, 182, 193, 193, 208, 215, 250, 268, 298, 317, 327, 338, 346, 352, 364, 378, 392, 399, 402, 415, 416, 443, 499, 518], "ζ = 1/4*": [35, 42, 56, 95, 111, 129, 137, 145, 150, 156, 161, 170, 180, 185, 192, 193, 209, 215, 250, 269, 298, 317, 325, 338, 347, 352, 364, 378, 391, 397, 404, 415, 417, 445, 498, 518], "ζ = 1/2": [63, 68, 72, 91, 98, 108, 138, 143, 151, 154, 159, 171, 182, 188, 192, 193, 209, 215, 250, 269, 297, 317, 323, 337, 347, 353, 364, 378, 390, 397, 405, 414, 417, 446, 498, 519]}}, "density_of_states": {"bin_width_cm-1": 40, "percent_of_modes": [0, 2, 11, 16, 14, 6, 6, 6, 11, 11, 9, 2, 6]}, "mean_frequency_cm-1": 261, "mean_frequency_by_element_cm-1": {"Ir": 138, "Si": 344, "As": 199}, "debye_temperature_of_the_mean_frequency_K": 501, "widest_gap_cm-1": 43, "branch_groups": [{"branches": 18, "range_cm-1": [0, 222], "kinetic_energy_percent": {"As": 53, "Ir": 31, "Si": 16}}, {"branches": 1, "range_cm-1": [249, 256], "kinetic_energy_percent": {"Si": 51, "As": 40}}, {"branches": 1, "range_cm-1": [265, 269], "kinetic_energy_percent": {"Si": 88}}, {"branches": 14, "range_cm-1": [297, 450], "kinetic_energy_percent": {"Si": 84, "As": 14}}, {"branches": 2, "range_cm-1": [493, 519], "kinetic_energy_percent": {"Si": 98}}], "zero_point_energy_meV_per_atom": 48.5, "vibrational_free_energy_meV_per_atom": {"50 K": 48, "100 K": 46, "200 K": 34, "298 K": 13, "600 K": -91, "1000 K": -287}, "vibrational_entropy_J_per_K_mol_atoms": {"50 K": 1.6, "100 K": 6.4, "200 K": 16.5, "298 K": 24.5, "600 K": 40.6, "1000 K": 53.0}, "isochoric_heat_capacity_J_per_K_mol_atoms": {"50 K": 3.9, "100 K": 10.6, "200 K": 18.4, "298 K": 21.5, "600 K": 24.0, "1000 K": 24.6}, "isochoric_specific_heat_at_298_K_J_per_g_K": 0.302, "mean_on_site_force_constant_N_per_m": {"Ir": 261, "Si": 214, "As": 208}, "rms_displacement_along_one_axis_at_298_K_Å": {"Ir": 0.058, "Si": 0.07, "As": 0.067}, "rms_displacement_along_one_axis_at_0_K_Å": {"Ir": 0.027, "Si": 0.046, "As": 0.037}, "rms_displacement_by_axis_at_298_K_Å": {"Ir": {"a": 0.058, "b": 0.059, "c": 0.059}, "Si": {"a": 0.068, "b": 0.069, "c": 0.073}, "As": {"a": 0.068, "b": 0.066, "c": 0.068}}}, "structure": {"cell": {"a": 5.238, "b": 5.674, "c": 7.8, "alpha": 95.21, "beta": 93.18, "gamma": 109.23}, "sites": [["Ir", "1a", 0, 0, 0], ["Ir", "1a", 0.1196, 0.2443, 0.3828], ["Si", "1a", 0.1813, 0.7379, 0.8231], ["Si", "1a", 0.3413, 0.0176, 0.2135], ["Si", "1a", 0.4602, 0.2862, 0.6214], ["Si", "1a", 0.7108, 0.6155, 0.0764], ["Si", "1a", 0.7798, 0.2522, 0.1608], ["Si", "1a", 0.8189, 0.8866, 0.481], ["As", "1a", 0.3138, 0.3953, 0.891], ["As", "1a", 0.428, 0.6596, 0.2976], ["As", "1a", 0.6249, 0.975, 0.7415], ["As", "1a", 0.9145, 0.5299, 0.5617]], "relaxed_in": "r²SCAN", "starting_structure": "a calculated one from the Alexandria database"}, "ground_state": {"method": "r²SCAN", "program": "dft", "energy_above_hull_meV_per_atom": 75, "magnetic_order": "none"}, "notes_on_the_results": {"notes": ["The optical frequencies at Γ are without the shift of the longitudinal modes, which takes none above the highest.", "The zone's boundary is listed only where a wave doubles the cell. The softest mode there has 58% of its kinetic energy on Ir, 22% on As and 20% on Si. Si moves furthest.", "The remaining notes are on the crystal's structure and ground state.", "At its size, the gap in r²SCAN is typically 20 to 40% too narrow, by our tests, and can be under half the real one."]}, "run_times": {"this_property": ["r²SCAN single point, 325 runs: from 13 s (12 atoms, 320 k-points) to 2.5 min (24 atoms, 160 k-points) on 16 vCPUs, summing to 5.6 h.", "r²SCAN DFPT permittivity and Born charges with their ground state (12 atoms, 120 k-points, 432-point k-mesh for the density and further k-points of its own for the field's response): 5.2 min on 16 vCPUs (Intel Xeon).", "phonopy, phonon spectrum and thermal properties from given force constants (12 atoms): 5 s on 4 vCPUs (AMD EPYC).", "phonopy, phonon density of states from given force constants (12 atoms): 3 s on 4 vCPUs (AMD EPYC).", "phonopy, phonon dispersion from given force constants (12 atoms): 2 s on 4 vCPUs (AMD EPYC).", "Together these used 92 vCPU-hours."]}}